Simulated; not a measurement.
{"formula": "HgAs2Cl6", "space_group": "C2/c", "property": "orbital make-up of the electronic states", "method": {"name": "r²SCAN+rVV10, with Löwdin's projections of the states", "program": "our DFT code", "known_error": "In our tests on 61 crystals, our DFT code and VASP agreed within 0.05 eV on a centre and 1 point on a share nine times in ten, but another choice of orbitals often changes a share by 10 to 60% of itself, and typically moves a centre by 0.1 eV, or by 0.3 for an early metal's d and 0.7 for a metal's p."}, "notes": ["Our DFT code projects the states on free atoms' orbitals, made orthogonal by Löwdin's method, and our own script averages over energy, so counts and shares are approximate.", "A shell's centre is the mean energy of the middle 80% of its filled states, over all its element's atoms, and its marks are the means around their 10% and 90% points. Its count includes its share of the bonds, so a formally empty shell has one too.", "Energies are from the Fermi level, and states are counted down to −17 eV. A shell may have gaps between its marks, so its centre is a mean and needn't be a level. Weight in a distant band can pull a mark far out, and the centre too.", "Densities of states are of both spins, and are converged to about 5%, except beside narrow peaks and in dips. Those at the Fermi level are averaged over about 0.1 eV, so beside a steep edge they take in its tail.", "The rest of the states lies in shells that aren't named, such as most elements' outer s, or in no orbital, as between the atoms. Most metals' empty p shells aren't projected on, so their neighbours' counts and shares take in part of that weight.", "These states are calculated without spin–orbit coupling, which would split Hg 5d."], "caution": "The crystal's structure or ground state is in some doubt; see the notes after the results.", "structure": {"cell": {"a": 14.173, "b": 13.808, "c": 5.568, "beta": 109.7}, "sites": [["Hg", "4e", 0, 0.0001, 0.25], ["As", "8f", 0.1183, 0.3739, 0.603], ["Cl", "8f", 0.1205, 0.3872, 0.1964], ["Cl", "8f", 0.1009, 0.2173, 0.6036], ["Cl", "8f", 0.2205, 0.1129, 0.2027]], "relaxed_in": "r²SCAN+rVV10", "starting_structure": "a calculated one from the Alexandria database"}, "values": {"filled_shells": {"Hg 5d": {"electrons_per_atom": 10.0, "centre_eV": -6.91, "lower_mark_eV": -7.8, "upper_mark_eV": -6.2}, "As 4s": {"electrons_per_atom": 1.4, "centre_eV": -10.44, "lower_mark_eV": -12.3, "upper_mark_eV": -3.5}, "As 4p": {"electrons_per_atom": 2.0, "centre_eV": -6.38, "lower_mark_eV": -7.4, "upper_mark_eV": -3.6}, "Cl 3p": {"electrons_per_atom": 5.3, "centre_eV": -4.93, "lower_mark_eV": -7.4, "upper_mark_eV": -3.6}}, "states_at_the_fermi_level_per_eV_per_atom": 0.2, "mean_states_per_eV_per_atom_in_ranges_from_the_fermi_level": {"−1.5 to 0 eV": 0.032, "−0.3 to 0 eV": 0.074, "0 to 0.3 eV": 0.16, "0 to 1.5 eV": 0.3}, "shares_at_the_fermi_level_percent": {"As 4p": 50, "Cl 3p": 27, "As 4s": 4, "the rest": 18}, "states_at_the_fermi_level_per_eV_per_atom_of_its_element": {"Hg 5d": 0.006, "As 4s": 0.033, "As 4p": 0.46, "Cl 3p": 0.083}}, "ground_state": {"method": "r²SCAN+rVV10", "program": "our DFT code", "energy_above_hull_meV_per_atom": 95, "magnetic_order": "none"}, "notes_on_the_results": {"notes": ["Within 1.5 eV of the Fermi level the density of states, per eV and atom and averaged over about 0.1 eV, is highest (0.67) at the upper end of that range. Within 1.5 eV of the Fermi level it is lowest (0.020) at −0.40 eV.", "The remaining notes are on the crystal's structure and ground state.", "The crystal's relaxation moved far from the starting structure."]}, "run_times": {"this_property": ["Our DFT code, r²SCAN+rVV10 single point with density of states (18 atoms, 112 k-points, 637-point k-mesh for the density of states): 92 s on 16 vCPUs (Intel Xeon)."]}}